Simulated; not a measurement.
{"material": "BaSi₆ on O-terminated diamond(111)", "family": "contacts to diamond", "design": {"semiconductor": "diamond", "face": "(111)", "contact": "BaSi6", "termination": "O"}, "name": "BaSi₆ on O-terminated diamond(111)", "semiconductor": "diamond", "semiconductor_face": "(111)", "contact": "BaSi6", "contact_structure": "relaxed from COD 8103027", "contact_space_group": "Cmcm", "spin": "none, so any magnetic order is left out", "terminating_element": "O", "segregated_element": null, "method": "Periodic cells of alternating semiconductor and contact, each with two interfaces and its own orientation of the contact, which takes the strain. The learned potential PET-MAD chose each cell's endings and arrangement. Our DFT code then relaxed all but the semiconductor's middle in r²SCAN (PAW, 480 eV). A barrier joins r²SCAN's Fermi level to the bulk's HSE06 band edges through the electrostatic potential in that middle, with spin–orbit coupling in the valence edge. It and the interface energy are means of the cell's two interfaces. The interface energy is against the bulk semiconductor and the strained contact, whose strain energy is the learned potential's, at the chemical potentials given, which are in the middle of any range that is left free, and against the pure element for any added atoms. That with no reservoir has each cell at the potentials that favour it least, of those that the two crystals allow. A relaxation has settled once its forces are under 0.12 eV/Å and the next step promises under 0.03 eV, or once they are under 0.35 eV/Å and two steps have gained under 0.03 eV.", "check_against_measurements": {"summary": "This method failed its comparison with measurements on such contacts. Against published hole barriers of 38 contacts on bare or terminated diamond, it was 0.62 eV off (root mean square), and 0.31 eV too high on average. The difference between two contacts or terminations was 0.66 eV off, which ties with the 0.67 eV of predicting none. Compounds and interface energies are unchecked. That comparison came before terminated faces were made to keep their order, and a rerun of most of those cases was no better. The calculated gap is 5.30 eV, against a measured 5.47 (as quoted by Baumann and Nemanich, Journal of Applied Physics 83, 2072, 1998). So these values are this method's, and aren't known to be a real contact's.", "properties": {}}, "notes": ["with one cell, the barrier is that of the arrangement found, and another search could give a different one", "the interface energy includes the added atoms' binding, against their own gas or crystal, so it can be negative", "every interface is clean and at 0 K; the search lets the outer 3 to 4 Å of each crystal mix, which for a reactive metal can take up most or all of the contact, as that may be only 11 Å thick", "the search is short and can miss the lowest arrangement, and the barriers have no image lowering or band bending", "the k-mesh is shifted to leave out the zone's centre, so states at a band's very edge aren't sampled; a negative barrier means that the Fermi level lies in the band, and its size is rough", "VASP supplied the band edges' small steps from the k-mesh to the true extrema, and the spin–orbit shift", "each face has one terminating atom for each of its outer atoms, and the search favoured arrangements that keep that layer on it under the contact"], "caution": "Some of these results are doubtful; see the notes after them.", "electron_barrier_eV": 3.22, "hole_barrier_eV": 2.07, "hse06_band_gap_eV": 5.3, "interface_energy_J_per_m2": -5.8, "interface_energy_with_no_reservoir_J_per_m2": -5.75, "values_are": "means over the cells", "cells_without_a_result": 0, "barrier_standard_error_eV": 0.52, "barrier_standard_error_is": "from the 0.52 eV by which such a contact's cells usually scatter", "chemical_potentials_against_the_elements_eV": {"C": 0.0, "Ba": -0.32, "Si": -0.05}, "cells": [{"contact_face": "(001)", "contact_strains_percent": [-2.4, -3.5], "area_angstrom2": 43.9, "formula": "C160Ba8O16Si43", "electron_barrier_eV": 3.22, "hole_barrier_eV": 2.07, "interface_energy_J_per_m2": -5.8, "k_mesh": [6, 4, 1], "largest_force_eV_per_angstrom": 0.189, "relaxation_settled": false, "thickest_mixed_layer_angstrom": 0.0, "contact_atoms": 51, "contact_atoms_over_3.6_angstrom_from_the_semiconductors": 44, "structure_from_the_learned_potential": {"lattice_angstrom": [[0.0, 4.361, 0.0], [-10.071, 0.0, 0.0], [-4.268, -0.22, 47.563]], "species": ["Si", "Si", "Ba", "Ba", "Si", "Si", "Si", "O", "O", "O", "O", "O", "O", "O", "O", "C", "C", "C", "C", "C", "C", "C", "C", "C", "C", "C", "C", "C", "C", "C", "C", "C", "C", "C", "C", "C", "C", "C", "C", "C", "C", "C", "C", "C", "C", "C", "C", "C", "C", "C", "C", "C", "C", "C", "C", "C", "C", "C", "C", "C", "C", "C", "C", "C", "C", "C", "C", "C", "C", "C", "C", "C", "C", "C", "C", "C", "C", "C", "C", "C", "C", "C", "C", "C", "C", "C", "C", "C", "C", "C", "C", "C", "C", "C", "C", "C", "C", "C", "C", "C", "C", "C", "C", "C", "C", "C", "C", "C", "C", "C", "C", "C", "C", "C", "C", "C", "C", "C", "C", "C", "C", "C", "C", "C", "C", "C", "C", "C", "C", "C", "C", "C", "C", "C", "C", "C", "C", "C", "C", "C", "C", "C", "C", "C", "C", "C", "C", "C", "C", "C", "C", "C", "C", "C", "C", "C", "C", "C", "C", "C", "C", "C", "C", "C", "C", "C", "C", "C", "C", "C", "C", "C", "C", "C", "C", "O", "O", "O", "O", "O", "O", "O", "O", "Si", "Si", "Si", "Ba", "Si", "Ba", "Si", "Si", "Si", "Si", "Si", "Si", "Si", "Si", "Si", "Si", "Si", "Si", "Ba", "Ba", "Si", "Si", "Si", "Si", "Si", "Si", "Si", "Si", "Si", "Si", "Si", "Si", "Ba", "Ba", "Si", "Si", "Si", "Si", "Si", "Si", "Si", "Si", "Si", "Si"], "cartesian_positions_angstrom": [[-7.002, 1.407, -16.631], [-2.011, 3.622, -16.613], [-9.046, 3.565, -15.09], [-4.353, 1.11, -14.52], [-9.952, 1.38, -12.782], [-2.564, 2.992, -12.75], [-6.338, 3.597, -12.731], [-5.042, 4.344, -11.977], [-3.739, 2.172, -11.946], [-7.571, 0.001, -11.957], [-1.244, 2.178, -11.948], [-6.291, 2.157, -11.949], [-0.017, 4.342, -11.941], [-8.826, 2.201, -11.936], [-2.487, 0.036, -11.93], [-5.04, -0.005, -10.543], [-3.773, 2.175, -10.53], [-6.292, 2.172, -10.531], [-7.554, 4.358, -10.536], [-8.81, 2.181, -10.524], [-2.517, 0.01, -10.518], [-10.066, -0.001, -10.52], [-1.252, 2.179, -10.474], [-3.782, 0.724, -10.025], [-5.032, 2.901, -10.016], [-6.294, 0.724, -10.017], [-7.554, 2.906, -10.013], [-8.806, 0.724, -10.012], [-2.519, 2.912, -9.999], [-10.062, 2.912, -9.997], [-1.255, 0.718, -9.993], [-3.776, 0.723, -8.475], [-5.033, 2.903, -8.474], [-7.553, 2.904, -8.474], [-6.293, 0.726, -8.474], [-8.807, 0.728, -8.473], [-2.515, 2.904, -8.466], [-10.068, 2.907, -8.459], [-1.259, 0.726, -8.457], [-7.551, 1.453, -7.956], [-6.293, 3.63, -7.963], [-5.033, 1.449, -7.96], [-3.776, 3.63, -7.96], [-2.518, 1.453, -7.95], [-10.067, 1.451, -7.95], [-1.258, 3.63, -7.948], [-8.808, 3.636, -7.956], [-3.778, 3.633, -6.419], [-6.292, 3.633, -6.421], [-7.549, 1.454, -6.416], [-2.52, 1.45, -6.412], [-5.034, 1.453, -6.418], [-1.26, 3.631, -6.412], [-10.071, 1.454, -6.412], [-8.809, 3.631, -6.417], [-5.035, -0.0, -5.905], [-8.81, 2.178, -5.903], [-6.292, 2.18, -5.905], [-1.261, 2.178, -5.901], [-3.777, 2.179, -5.902], [-2.519, -0.002, -5.9], [-7.55, 4.36, -5.908], [0.001, 4.358, -5.906], [-8.811, 2.178, -4.362], [-5.036, 4.361, -4.364], [-1.26, 2.177, -4.361], [-3.777, 2.18, -4.361], [-6.293, 2.178, -4.363], [-10.07, 0.0, -4.366], [-7.552, 4.362, -4.367], [-2.519, 0.001, -4.361], [-3.778, 0.727, -3.85], [-5.036, 2.907, -3.852], [-1.258, 0.724, -3.849], [-2.518, 2.907, -3.851], [-8.811, 0.724, -3.85], [0.0, 2.906, -3.852], [-6.294, 0.725, -3.85], [-7.552, 2.907, -3.853], [-3.777, 0.727, -2.313], [-5.036, 2.907, -2.313], [-1.259, 0.727, -2.313], [-2.518, 2.907, -2.313], [-8.812, 0.727, -2.313], [0.0, 2.907, -2.313], [-6.294, 0.727, -2.313], [-7.553, 2.907, -2.313], [-2.518, 1.454, -1.799], [-3.777, 3.634, -1.799], [0.0, 1.454, -1.799], [-1.259, 3.634, -1.799], [-7.553, 1.454, -1.799], [-8.812, 3.634, -1.799], [-5.036, 1.454, -1.799], [-6.294, 3.634, -1.799], [-2.518, 1.454, -0.257], [-3.777, 3.634, -0.257], [0.0, 1.454, -0.257], [-1.259, 3.634, -0.257], [-7.553, 1.454, -0.257], [-8.812, 3.634, -0.257], [-5.036, 1.454, -0.257], [-6.294, 3.634, -0.257], [-1.259, 2.18, 0.257], [-2.518, 4.361, 0.257], [-8.812, 2.18, 0.257], [0.0, 4.361, 0.257], [-6.294, 2.18, 0.257], [-7.553, 4.361, 0.257], [-3.777, 2.18, 0.257], [-5.036, 4.361, 0.257], [-1.259, 2.18, 1.799], [-2.518, 4.361, 1.799], [-8.812, 2.18, 1.799], [0.0, 4.361, 1.799], [-6.294, 2.18, 1.799], [-7.553, 4.361, 1.799], [-3.777, 2.18, 1.799], [-5.036, 4.361, 1.799], [0.0, 2.907, 2.313], [-1.259, 0.727, 2.313], [-7.553, 2.907, 2.313], [-8.812, 0.727, 2.313], [-5.036, 2.907, 2.313], [-6.294, 0.727, 2.313], [-2.518, 2.907, 2.313], [-3.777, 0.727, 2.313], [-0.001, 2.907, 3.854], [-1.262, 0.731, 3.849], [-7.554, 2.907, 3.856], [-8.815, 0.727, 3.856], [-5.038, 2.905, 3.847], [-6.3, 0.722, 3.853], [-2.522, 2.908, 3.848], [-3.785, 0.728, 3.845], [-2.524, 1.451, 4.357], [-5.042, 1.452, 4.36], [-3.781, 3.636, 4.36], [-10.073, 1.452, 4.369], [-1.26, 3.638, 4.358], [-8.813, 3.634, 4.37], [-7.558, 1.452, 4.368], [-6.295, 3.63, 4.365], [-2.518, 1.454, 5.895], [-3.782, 3.635, 5.897], [-5.042, 1.45, 5.895], [-1.255, 3.646, 5.899], [-10.073, 1.453, 5.915], [-6.312, 3.634, 5.902], [-8.81, 3.633, 5.918], [-7.56, 1.456, 5.912], [-3.779, 2.175, 6.401], [-2.521, -0.001, 6.409], [-1.261, 2.191, 6.407], [-5.049, -0.003, 6.406], [-6.3, 2.18, 6.413], [0.008, 0.001, 6.437], [-8.816, 2.181, 6.438], [-7.56, 0.006, 6.438], [-3.778, 2.169, 7.94], [-1.254, 2.177, 7.943], [-2.523, 0.002, 7.951], [-5.045, 0.011, 7.943], [-6.311, 2.18, 7.949], [-10.07, 0.007, 7.984], [-8.817, 2.181, 7.992], [-7.565, 0.011, 7.988], [-2.525, 2.905, 8.409], [-5.034, 2.908, 8.398], [-3.78, 0.718, 8.464], [-1.264, 0.72, 8.459], [-0.003, 2.918, 8.478], [-6.303, 0.726, 8.477], [-7.562, 2.92, 8.492], [-8.817, 0.739, 8.571], [-2.551, 2.894, 9.926], [-3.788, 0.727, 9.905], [-1.319, 0.696, 9.885], [-5.008, 2.892, 9.866], [-8.822, 0.765, 9.928], [-0.056, 2.925, 9.91], [-6.253, 0.717, 9.916], [-7.511, 2.925, 9.932], [-1.183, 2.074, 10.728], [-6.325, 2.13, 10.704], [-3.802, 3.724, 10.777], [-8.87, 4.032, 11.949], [-5.392, 3.379, 12.512], [-2.874, 1.248, 13.59], [0.09, 1.317, 14.698], [-5.19, 3.325, 14.847], [-5.949, 1.154, 15.588], [-0.829, 3.463, 15.537], [-8.181, 1.214, 16.156], [-3.14, 3.379, 16.138], [-3.156, 1.202, 17.139], [-8.203, 3.393, 17.215], [-5.39, 1.199, 17.917], [-0.389, 3.4, 17.905], [-1.237, 1.215, 18.532], [-6.253, 3.383, 18.562], [-8.413, 1.215, 19.782], [-3.37, 3.396, 19.758], [-1.228, 1.212, 21.007], [-6.251, 3.388, 21.025], [-5.422, 1.208, 21.658], [-0.391, 3.391, 21.643], [-3.159, 1.208, 22.361], [-8.199, 3.387, 22.364], [-8.144, 1.206, 23.315], [-3.108, 3.388, 23.315], [-5.877, 1.206, 24.022], [-0.841, 3.386, 24.014], [-0.016, 1.203, 24.655], [-5.048, 3.385, 24.662], [-2.908, 1.213, 25.909], [-7.939, 3.393, 25.901], [-0.008, 1.205, 27.122], [-5.048, 3.39, 27.129], [-5.908, 1.214, 27.763], [-0.883, 3.384, 27.734], [-8.147, 1.204, 28.511], [-3.12, 3.382, 28.508], [-3.108, 1.2, 29.549], [-8.15, 3.386, 29.57], [-5.408, 1.213, 30.112], [-0.37, 3.367, 30.075]]}, "structure_relaxed_in_r2scan": {"lattice_angstrom": [[0.0, 4.361, 0.0], [-10.071, 0.0, 0.0], [-4.631, -0.516, 47.587]], "species": ["Si", "Si", "Ba", "Ba", "Si", "Si", "Si", "O", "O", "O", "O", "O", "O", "O", "O", "C", "C", "C", "C", "C", "C", "C", "C", "C", "C", "C", "C", "C", "C", "C", "C", "C", "C", "C", "C", "C", "C", "C", "C", "C", "C", "C", "C", "C", "C", "C", "C", "C", "C", "C", "C", "C", "C", "C", "C", "C", "C", "C", "C", "C", "C", "C", "C", "C", "C", "C", "C", "C", "C", "C", "C", "C", "C", "C", "C", "C", "C", "C", "C", "C", "C", "C", "C", "C", "C", "C", "C", "C", "C", "C", "C", "C", "C", "C", "C", "C", "C", "C", "C", "C", "C", "C", "C", "C", "C", "C", "C", "C", "C", "C", "C", "C", "C", "C", "C", "C", "C", "C", "C", "C", "C", "C", "C", "C", "C", "C", "C", "C", "C", "C", "C", "C", "C", "C", "C", "C", "C", "C", "C", "C", "C", "C", "C", "C", "C", "C", "C", "C", "C", "C", "C", "C", "C", "C", "C", "C", "C", "C", "C", "C", "C", "C", "C", "C", "C", "C", "C", "C", "C", "C", "C", "C", "C", "C", "C", "O", "O", "O", "O", "O", "O", "O", "O", "Si", "Si", "Si", "Ba", "Si", "Ba", "Si", "Si", "Si", "Si", "Si", "Si", "Si", "Si", "Si", "Si", "Si", "Si", "Ba", "Ba", "Si", "Si", "Si", "Si", "Si", "Si", "Si", "Si", "Si", "Si", "Si", "Si", "Ba", "Ba", "Si", "Si", "Si", "Si", "Si", "Si", "Si", "Si", "Si", "Si"], "cartesian_positions_angstrom": [[-6.914, 1.549, -16.699], [-1.942, 3.809, -16.592], [-8.927, 3.664, -15.209], [-4.351, 1.031, -14.499], [-9.96, 1.412, -12.796], [-2.58, 2.979, -12.798], [-6.344, 3.596, -12.75], [-5.052, 4.348, -11.974], [-3.74, 2.169, -11.944], [-7.571, -0.005, -11.95], [-1.25, 2.185, -11.964], [-6.292, 2.161, -11.947], [-0.02, 4.37, -11.946], [-8.823, 2.2, -11.932], [-2.5, 0.008, -11.94], [-5.038, -0.002, -10.562], [-3.773, 2.174, -10.539], [-6.295, 2.173, -10.549], [-7.557, 4.357, -10.551], [-8.811, 2.182, -10.536], [-2.517, 0.0, -10.536], [-10.069, 0.006, -10.539], [-1.254, 2.181, -10.499], [-3.778, 0.723, -10.038], [-5.034, 2.904, -10.032], [-6.295, 0.725, -10.032], [-7.555, 2.905, -10.023], [-8.808, 0.725, -10.022], [-2.516, 2.907, -10.009], [-10.068, 2.914, -10.019], [-1.26, 0.724, -10.015], [-3.78, 0.725, -8.488], [-5.034, 2.906, -8.488], [-7.553, 2.904, -8.483], [-6.293, 0.727, -8.488], [-8.81, 0.725, -8.48], [-2.516, 2.906, -8.472], [-10.07, 2.91, -8.476], [-1.26, 0.727, -8.473], [-7.551, 1.452, -7.967], [-6.294, 3.634, -7.971], [-5.035, 1.454, -7.969], [-3.778, 3.634, -7.968], [-2.52, 1.451, -7.963], [-10.07, 1.454, -7.964], [-1.258, 3.634, -7.96], [-8.811, 3.633, -7.965], [-3.777, 3.634, -6.426], [-6.295, 3.633, -6.427], [-7.553, 1.454, -6.426], [-2.519, 1.452, -6.422], [-5.035, 1.453, -6.426], [-1.258, 3.633, -6.421], [-10.07, 1.452, -6.423], [-8.811, 3.634, -6.424], [-5.036, -0.001, -5.912], [-8.811, 2.181, -5.91], [-6.294, 2.18, -5.912], [-1.258, 2.179, -5.91], [-3.777, 2.18, -5.911], [-2.518, -0.002, -5.91], [-7.553, 4.362, -5.911], [0.001, 4.36, -5.909], [-8.812, 2.179, -4.368], [-5.036, 4.361, -4.37], [-1.259, 2.179, -4.368], [-3.776, 2.18, -4.368], [-6.294, 2.18, -4.37], [-10.07, 0.0, -4.368], [-7.552, 4.361, -4.368], [-2.518, -0.0, -4.369], [-3.777, 0.726, -3.854], [-5.036, 2.907, -3.856], [-1.259, 0.725, -3.854], [-2.517, 2.907, -3.855], [-8.811, 0.726, -3.854], [0.0, 2.907, -3.855], [-6.293, 0.727, -3.854], [-7.553, 2.906, -3.855], [-3.777, 0.727, -2.313], [-5.036, 2.907, -2.313], [-1.259, 0.727, -2.313], [-2.518, 2.907, -2.313], [-8.812, 0.727, -2.313], [0.0, 2.907, -2.313], [-6.294, 0.727, -2.313], [-7.553, 2.907, -2.313], [-2.518, 1.454, -1.799], [-3.777, 3.634, -1.799], [0.0, 1.454, -1.799], [-1.259, 3.634, -1.799], [-7.553, 1.454, -1.799], [-8.812, 3.634, -1.799], [-5.036, 1.454, -1.799], [-6.294, 3.634, -1.799], [-2.518, 1.454, -0.257], [-3.777, 3.634, -0.257], [0.0, 1.454, -0.257], [-1.259, 3.634, -0.257], [-7.553, 1.454, -0.257], [-8.812, 3.634, -0.257], [-5.036, 1.454, -0.257], [-6.294, 3.634, -0.257], [-1.259, 2.18, 0.257], [-2.518, 4.361, 0.257], [-8.812, 2.18, 0.257], [0.0, 4.361, 0.257], [-6.294, 2.18, 0.257], [-7.553, 4.361, 0.257], [-3.777, 2.18, 0.257], [-5.036, 4.361, 0.257], [-1.259, 2.18, 1.799], [-2.518, 4.361, 1.799], [-8.812, 2.18, 1.799], [0.0, 4.361, 1.799], [-6.294, 2.18, 1.799], [-7.553, 4.361, 1.799], [-3.777, 2.18, 1.799], [-5.036, 4.361, 1.799], [0.0, 2.907, 2.313], [-1.259, 0.727, 2.313], [-7.553, 2.907, 2.313], [-8.812, 0.727, 2.313], [-5.036, 2.907, 2.313], [-6.294, 0.727, 2.313], [-2.518, 2.907, 2.313], [-3.777, 0.727, 2.313], [0.004, 2.909, 3.856], [-1.256, 0.728, 3.852], [-7.552, 2.907, 3.858], [-8.811, 0.728, 3.858], [-5.038, 2.906, 3.852], [-6.296, 0.728, 3.856], [-2.517, 2.908, 3.85], [-3.777, 0.726, 3.85], [-2.518, 1.454, 4.359], [-5.036, 1.453, 4.365], [-3.779, 3.633, 4.361], [-10.067, 1.455, 4.369], [-1.256, 3.635, 4.362], [-8.808, 3.636, 4.372], [-7.554, 1.455, 4.375], [-6.296, 3.636, 4.369], [-2.516, 1.452, 5.894], [-3.778, 3.633, 5.9], [-5.04, 1.451, 5.903], [-1.252, 3.634, 5.9], [-10.062, 1.456, 5.912], [-6.297, 3.639, 5.912], [-8.807, 3.638, 5.92], [-7.555, 1.455, 5.923], [-3.779, 2.173, 6.405], [-2.516, -0.002, 6.404], [-1.255, 2.178, 6.406], [-5.038, 0.001, 6.42], [-6.296, 2.186, 6.423], [0.006, 0.002, 6.428], [-8.808, 2.188, 6.444], [-7.55, 0.004, 6.446], [-3.774, 2.172, 7.943], [-1.255, 2.174, 7.935], [-2.514, -0.004, 7.936], [-5.036, 0.004, 7.964], [-6.293, 2.187, 7.966], [-10.07, -0.0, 7.973], [-8.811, 2.188, 7.999], [-7.552, 0.008, 8.002], [-2.517, 2.9, 8.408], [-5.022, 2.909, 8.435], [-3.771, 0.714, 8.468], [-1.259, 0.72, 8.458], [-0.011, 2.91, 8.485], [-6.292, 0.742, 8.501], [-7.548, 2.917, 8.515], [-8.816, 0.737, 8.566], [-2.54, 2.878, 9.851], [-3.77, 0.713, 9.876], [-1.305, 0.704, 9.855], [-4.981, 2.905, 9.894], [-8.818, 0.754, 9.903], [-0.076, 2.896, 9.892], [-6.238, 0.754, 9.914], [-7.501, 2.928, 9.933], [-1.251, 2.076, 10.739], [-6.299, 2.162, 10.761], [-3.718, 3.732, 10.844], [-9.065, 4.019, 11.918], [-5.956, 3.571, 12.617], [-3.242, 1.168, 13.421], [-0.283, 1.137, 14.749], [-5.562, 3.183, 14.884], [-6.27, 1.007, 15.643], [-1.163, 3.295, 15.595], [-8.528, 1.074, 16.168], [-3.482, 3.249, 16.129], [-3.515, 1.065, 17.136], [-8.533, 3.254, 17.201], [-5.731, 1.059, 17.944], [-0.7, 3.251, 17.928], [-1.558, 1.067, 18.503], [-6.593, 3.242, 18.568], [-8.757, 1.069, 19.786], [-3.715, 3.238, 19.751], [-1.547, 1.068, 21.017], [-6.568, 3.247, 21.05], [-5.755, 1.068, 21.69], [-0.712, 3.25, 21.668], [-3.48, 1.07, 22.367], [-8.517, 3.25, 22.377], [-8.439, 1.07, 23.336], [-3.4, 3.251, 23.329], [-6.174, 1.071, 24.037], [-1.125, 3.25, 24.014], [-0.309, 1.071, 24.662], [-5.342, 3.251, 24.674], [-3.161, 1.068, 25.941], [-8.195, 3.257, 25.934], [-0.285, 1.071, 27.162], [-5.33, 3.253, 27.179], [-6.19, 1.079, 27.791], [-1.153, 3.248, 27.763], [-8.425, 1.072, 28.54], [-3.38, 3.24, 28.54], [-3.397, 1.056, 29.521], [-8.429, 3.253, 29.568], [-5.704, 1.096, 30.122], [-0.661, 3.218, 30.076]]}}], "notes_on_the_results": {"notes": ["the relaxation of cell 1 stopped before it had settled, so those values aren't a fully relaxed interface's"]}, "run_times": ["structure search with the learned potential PET-MAD (227 atoms): 1,351 s on 16 vCPUs (AMD EPYC).", "r²SCAN relaxation in our DFT code (227 atoms): 1,279 s on 16 vCPUs (Intel Xeon).", "r²SCAN single point in our DFT code (227 atoms): 1,643 s on 16 vCPUs (Intel Xeon)."]}